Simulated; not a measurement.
{"formula": "NiPt5", "space_group": "P4/mmm", "property": "surface energy and work function", "of": {"face": "(1 0 0)", "terminations": ["NiPt2, with 3 Pt at 1.38 Å beneath it as cut", "3 Pt, with NiPt2 at 1.38 Å beneath it as cut"]}, "method": {"name": "r²SCAN on a slab", "program": "dft", "known_error": "In our r²SCAN tests on four faces of Fe and Ni, work functions were 0.25 to 1.0 eV too low, and Fe's mean surface energy matched measurement; other magnets' are untested."}, "notes": ["The slab was started in the crystal's magnetic order, and no other was tried at the face.", "The surface stress is rough: in our test on one face of a metal, it went from 0.8 to 1.9 N/m with the mesh and the thickness.", "The moments are sizes, for each element's outermost atoms, however deep those lie. Each is within a sphere whose radius is about 0.4 of its atom's shortest bond, so a change in that bond at the face changes the value by that alone.", "The cut breaks 40.9 Pt–Pt (2.76 to 2.82 Å), 12.6 Ni–Pt (2.60 Å) and 3.1 Ni–Ni (2.76 Å) bonds per nm², for the two new faces together.", "The slab's two sides differ, so its energy and stress are their means, and any pair of numbers is in the order of the terminations.", "The slab is bare and stoichiometric. A learned potential (PET-OMat) chose its cut and starting positions, from which r²SCAN relaxed it, with its middle held. A reconstruction may have been missed, and no other thickness was tried.", "The values leave out spin–orbit coupling.", "The remaining notes are on the crystal's structure and ground state.", "r²SCAN can give a metal moments that are too large, or that the real one lacks, and can choose the wrong order."], "caution": "The crystal's structure or ground state is in some doubt; see the notes after the results.", "structure": {"cell": {"a": 2.756, "c": 11.534}, "sites": [["Ni", "1a", 0, 0, 0], ["Pt", "1d", 0.5, 0.5, 0.5], ["Pt", "2g", 0, 0, 0.326], ["Pt", "2h", 0.5, 0.5, 0.149]], "relaxed_in": "r²SCAN", "starting_structure": "a calculated one from the Alexandria database", "slab": {"atoms": 24, "thickness_A": 11.0, "surface_cell": {"a": 2.76, "b": 11.53, "gamma": 90.0}}}, "values": {"mean_surface_energy_J_per_m2": 2.13, "work_function_eV": [4.92, 5.14], "mean_tensile_surface_stress_averaged_over_directions_N_per_m": 2.3, "outer_atoms_move_out_from_slab_middle_A": [{"Ni": -0.15, "Pt": -0.11}, {"Pt": -0.1}], "moment_within_spheres_of_topmost_atoms_μB": [{"Ni": 1.18, "Pt": 0.31}, {"Ni": 1.14, "Pt": 0.38}], "their_moment_within_spheres_in_the_crystal_μB": [{"Ni": 1.09, "Pt": 0.32}, {"Ni": 1.09, "Pt": 0.4}]}, "ground_state": {"method": "r²SCAN", "program": "dft", "energy_above_hull_meV_per_atom": 11, "magnetic_order": "ferromagnetic"}, "notes_on_the_results": {"notes": ["Another cut of this face gives 2.03 J/m².", "Another cut of this face gives 2.0 J/m².", "The remaining notes are on the crystal's structure and ground state.", "Another structure of this formula, one from Alexandria in space group Cmmm, lies 11 meV per atom below the crystal."]}, "run_times": {"this_property": ["The learned potential PET-OMat, first guess at the structure, which DFT may not use (6 atoms): 9 s on 4 vCPUs (AMD EPYC).", "The learned potential PET-OMat, screening and relaxations of candidate slabs, 3 runs (at most 96 atoms): from 35 s (1 face) to 3.9 min (14 faces) on 16 vCPUs (AMD EPYC), summing to 6.5 min.", "r²SCAN relaxation in a fixed cell, 6 runs (spin-polarised, cell with vacuum): from 14 s (6 atoms, 196 k-points, 4 steps) to 6.8 min (48 atoms, 28 k-points, 5 steps) on 16 vCPUs (AMD EPYC), summing to 15 min.", "r²SCAN single point, 8 runs (spin-polarised): from 20 s (6 atoms, 2,400 k-points) to 4.7 min (48 atoms, 60 k-points, cell with vacuum) on 16 vCPUs (AMD EPYC), summing to 15 min.", "r²SCAN single point, 2 runs (6 atoms, 400 k-points, spin-polarised, cell with vacuum): 49 s each on 4 vCPUs (AMD EPYC).", "Together these used 9.8 vCPU-hours.", "These runs were for 6 cuts of its faces together."]}}